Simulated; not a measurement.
{"formula": "Cs2CuPS4", "space_group": "Fddd", "property": "effective masses", "method": {"name": "r²SCAN+rVV10 without spin–orbit coupling or phonons, as the bare bands' conductivity masses, averaged over each edge's carriers at 300 K", "program": "The DFT code and BoltzTraP2 26.3.1", "known_error": "In our tests against HSE06 with spin–orbit coupling, r²SCAN's mean masses were 8% off for the electrons of 12 semiconductors and 13% off for the holes of nine, which were mostly too light."}, "notes": ["A carrier's mass is the harmonic mean over directions.", "The distance to the next band is the least at one k-point, among the states within 0.1 eV of the edge.", "Coordinates of k are in the reciprocal axes of the conventional cell.", "The remaining notes are on the crystal's structure and ground state.", "r²SCAN+rVV10 puts Cu's and Ag's filled d levels too high, so such a compound's gap is typically 0.6 to 1.1 eV too narrow, and can close."], "structure": {"origin_choice": 2, "cell": {"a": 5.829, "b": 13.001, "c": 24.031}, "sites": [["Cs", "16g", 0.125, 0.125, 0.3002], ["Cu", "8a", 0.125, 0.125, 0.125], ["P", "8b", 0.125, 0.125, 0.625], ["S", "32h", 0.0885, 0.2863, 0.8266]], "relaxed_in": "r²SCAN+rVV10", "starting_structure": "a calculated one from the Alexandria database"}, "values": {"electron_mass_mₑ": 0.84, "electron_masses_by_direction_mₑ": {"along b": 0.73, "along c": 0.83, "along a": 0.99}, "electron_density_of_states_mass_mₑ": 0.81, "effective_density_of_conduction_states_at_300_K_per_cm3": 1.8e+19, "conduction_bottom_at": "Γ", "distance_to_the_next_conduction_band_eV": 0.41, "hole_mass_mₑ": 2.8, "hole_masses_by_direction_mₑ": {"along a": 1.5, "along c": 3.7, "along b": 9.1}, "hole_density_of_states_mass_mₑ": 4.1, "effective_density_of_valence_states_at_300_K_per_cm3": 2.1e+20, "valence_top_at": "near k = (0.56, 0, 0)", "distance_to_the_next_valence_band_eV": 0.0}, "ground_state": {"method": "r²SCAN+rVV10", "program": "dft", "energy_above_hull_meV_per_atom": 43, "magnetic_order": "none"}, "run_times": {"this_property": ["r²SCAN+rVV10 single point with band energies, 5 runs (16 atoms, 20 k-points): from 8 s (bands at 42 k-points) to 33 s (bands at 320 k-points) on 16 vCPUs (Intel Xeon), summing to 99 s.", "r²SCAN+rVV10 single point with band energies (16 atoms, 20 k-points, bands at 1 k-point): 13 s on 4 vCPUs (Intel Xeon).", "BoltzTraP2, band interpolation and Boltzmann transport (16 atoms, 6 bands, 445 irreducible k-points): 3 s on 4 vCPUs (AMD EPYC).", "Together these used 27 vCPU-minutes."]}}